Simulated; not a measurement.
{"film": "amorphous In–Zn oxide (In:Zn = 1:2)", "defect": "one added F", "series": "Added F atoms in amorphous In–Zn oxide (In:Zn = 1:2), from site to site", "method": "Plane-wave PAW DFT in our DFT code, at the one k-point (¼, ¼, ¼) and at the film's own fixed lattice. r²SCAN found the structures, with the middle of a smooth cutoff at 330 eV in the searches and then at 540 eV. HSE06, DD-PBE0 and HISS are single points at those structures, at 510 eV. DD-PBE0 has 1/ε∞ = 0.249 of exact exchange, by the film's calculated ε∞, and HISS is a double range-separated hybrid. An even number of electrons was relaxed without spin, and then tested for a lower magnetic state in r²SCAN, but not in the hybrids. \"HSE06, relaxed\" is no single point, but has each structure converged again in HSE06. At each charge DFT relaxed starting structures about the site. Where a first round of those gave a form of the wanted sort, with an even number of electrons, a learned potential proposed more. The lowest form of that sort was taken, which needn't be the lowest in the cell. Where hops were searched, it then settled, step by step, into any lower minimum that it reaches with its charge kept, either over less than 0.2 eV or, if that minimum is no hop away, by a way no higher than its lowest hop. The film wasn't annealed about it. Only the ion F⁻ was searched, between the film's atoms or in the place of an O that it pushes out. The first starts lay within about 3.5 Å of the chosen O, and were followed wherever they relaxed to. A formation energy has the Fermi level at the same method's conduction edge, counts F from ½F₂ at rest, and has Kumagai and Oba's correction for a charge's images. The edges are from a 2×2×2 mesh through Γ. Electrons that spread over more than a quarter of the atoms are the band's, and give no value. Atoms' charges and spins, lengths and harmonic wavenumbers are r²SCAN's, the last with all but the defect's own atoms held. A free energy adds the ideal gases, those atoms' modes and an O₂'s spin states, less the chosen O's three modes for each O of the film that those atoms include or replace, and no other change in the film's vibrations or edges. To see whether the glass itself had relaxed, each of r²SCAN's forms was undone and relaxed, which can miss a gain. A form one hop away wasn't, and may include one. It's the end of a hop that was recorded, and others may end lower. In, Ga and Zn count as bonded to O, F or N within 2.65, 2.35 and 2.5 Å, and to Cl within 0.35 more. Two anions are bonded within 2.1 Å, or 2.3 with Cl. A metal's count of O leaves out an added O₂. Its bond to O is broken or made if it passes that length by 0.15 Å on both sides. Coordinates are in Å from the middle of the defect's anions, or from the O that has most of a lone hole, as are a form's distances to the chosen site and to other forms. The film's change leaves out any atom that is added or taken out, with its bonds.", "film's_making": "The film is modelled by 7 cubic, periodic and stoichiometric cells of 156 atoms, with no surface and no hydrogen of their own. A learned potential cooled each from a melt, at 10 K/ps from 1,900 to 700 K, at no pressure. 1 more of this film's cells was dropped for beginning to crystallise. r²SCAN relaxed the cells to zero pressure, though a cube keeps a shear stress of about 1 GPa, and aged them: it put a vacancy (neutral, and +2) or a proton at each O, or a hydride beside each metal atom, relaxed, undid that and relaxed again, and kept any form that was over 0.04 eV lower with no O–O or metal–metal bond. A wider search can still find lower ones. A sputtered or ALD film isn't made so, and its structure may differ.", "known_errors": "At 30 sites of ten such defects in three compositions, r²SCAN's search was repeated with up to twice the starts and other random shakes. Of their 55 forms, 51 kept their energy within 0.05 eV. The other four differed by 0.3 to 0.5 eV (20 to 35% of r²SCAN's mean gap), two each way, so a search can miss a lower form. In cells four times as large, relaxed again in r²SCAN at the lower cutoff and with no new search, 55 formation energies moved by 0.13 eV, and 39 levels by 0.12 (root mean squares; both about 9% of that gap). Those of charged added O, of two holes and of two trapped electrons moved by up to 0.5. At the same structures, 16 r²SCAN levels differed in VASP by 0.04 eV, and 47 formation energies by 0.08 (root mean squares; 3 and 6% of that gap).", "lab_check": "No energy or level of this defect in an amorphous film was compared with a measurement, so those and their trends with composition are unchecked. In crystals, the enthalpies of making ZnF₂ and GaF₃ from their metals' oxides and F₂, with O₂ given off, were compared with measured ones, at 298 K and with r²SCAN's harmonic modes. HSE06's were 2.5% off (0.05 eV for each F; a root mean square), within our bar of 0.2 eV, r²SCAN's and DD-PBE0's 3%, and HISS's 6%. HSE06's gap of amorphous InGaZnO₄ is 21% under measured ones, and DD-PBE0's and HISS's are 8 to 9% over.", "cell": {"atoms": "In24 Zn48 O84", "side_Å": 12.44, "film's_density_g/cm³": 6.17}, "site": "cell 3, site 97, an O that was chosen at random, apart from its cell's others", "cell's_gap_eV": {"r²SCAN": 0.9, "HSE06": 1.99, "DD-PBE0": 2.67, "HISS": 2.89, "HSE06, relaxed": 2.07}, "calculated_static_permittivity_in_the_correction": 14.1, "charges": [{"charge": "−1", "starting_structures": "45", "it_is": "a fluoride ion", "its_anions": [{"atom": "F", "its_metals_(and_how_many_O_each_has)": "Zn at 2.13 Å (4 O), Zn at 2.14 Å (4 O), In at 2.49 Å (5 O)", "Bader_charge_e": -0.82}], "from_the_chosen_site_Å": 2.78, "film's_change": {"furthest_move": "O by 0.95 Å", "move_over_0.5_Å": "1 O and 1 Zn", "bonds_broken": "1 Zn–O", "bonds_made": "1 Zn–O"}, "atoms_within_3.5_Å_xyz": "F 0.00 0.00 0.00; Zn -1.09 1.76 -0.50; Zn 1.20 0.61 -1.66; In -1.65 -0.92 1.63; Zn 1.39 -2.18 0.06; O -1.80 1.21 1.51; O 0.19 -2.27 1.55; O 2.13 -1.12 -1.47; O 2.35 1.55 -0.17; Zn 2.22 0.86 1.72; O -2.32 0.89 -1.74; O 0.29 2.36 -1.97; O -2.66 -1.73 -0.06; O 0.19 -0.23 -3.25; O 0.15 -3.16 -1.23; O -0.37 3.34 0.48", "its_own_atoms'_wavenumbers_cm⁻¹": [282, 252, 138], "formation_energy_eV": {"r²SCAN": -3.29, "HSE06": -3.27, "DD-PBE0": -3.58, "HISS": -3.95, "HSE06, relaxed": -3.3}, "of_which_the_images'_correction_in_r²SCAN_eV": 0.08, "to_add_for_a_free_energy_eV": {"against": "1 bar of F₂", "100 °C": 0.3}}], "note_on_the_runs": "A run of rough relaxations has up to four, with the time of all and the steps of the longest.", "run_times": ["rough r²SCAN relaxations of a search, in our DFT code, 13 runs (156 to 157 atoms): 70 to 684 s each on 4 vCPUs (AMD EPYC, Intel Xeon).", "relaxations with a learned potential, and not DFT (157 atoms): 7 s on one shared H100.", "r²SCAN relaxation and single point, in our DFT code, 2 runs (156 to 157 atoms): 125 to 147 s each on 8 vCPUs (AMD EPYC).", "single points in HSE06, DD-PBE0, HISS, with the search for lower states, in our DFT code (157 atoms): 40 s on one H100.", "HSE06 relaxation and single point, in our DFT code (157 atoms): 24 s on one H100.", "r²SCAN force constants by finite differences, in our DFT code, 2 runs (156 to 157 atoms): 183 to 379 s each on 8 vCPUs (AMD EPYC, Intel Xeon).", "the molecule F₂ in each method, with its modes, in our DFT code (2 atoms): 186 s on 8 vCPUs (AMD EPYC).", "rough r²SCAN relaxations of a search, in our DFT code (156 atoms): 36 s on 8 vCPUs (AMD EPYC).", "single points in HSE06, DD-PBE0, HISS, with the search for lower states, in our DFT code (156 atoms): 35 s on one H200.", "HSE06 relaxation and single point, in our DFT code (156 atoms): 18 s on one H200.", "single points in r²SCAN, HSE06, DD-PBE0, HISS, with the search for lower states, in our DFT code (156 atoms): 93 s on one H200.", "single points in HSE06, with the search for lower states, in our DFT code (156 atoms): 37 s on one H200."]}